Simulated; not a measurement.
{"material": "Al0.75Sc0.25N with P on 2.08% of the anion sites, stress-free", "series": ["Wurtzites with 1 P on anion sites, in a cell of 48 formula units, stress-free: the host changes", "Al0.75Sc0.25N with n P on anion sites, in a cell of 48 formula units, stress-free: the number n changes"], "method": "Plane-wave PAW DFT in our DFT code, with static nuclei, in a neutral periodic cell of 48 formula units, Al36Sc12PN47. Structures were searched with the learned potential PET-MAD, which also proposed the steps, and relaxed on r²SCAN+rVV10's forces at the k-point (¼, ¼, ¼). Values in r²SCAN, PBEsol and LDA are each relaxed again in that functional, on its own lattice, and HSE06's are single points on the r²SCAN+rVV10 structures. Energies, gaps and charges are taken on four k-points that include Γ, after a search for lower electronic states, which also tries spin in the main method, and in the others if the gap is narrow. A gap is between the last filled and the first empty level there, a defect's included. The smooth cutoff is centred at 570 eV, or 510 eV in HSE06. The cell's size and c/a are free, and it keeps its hexagonal or cubic shape. The cations are in one fixed quasi-random arrangement. Coordinations are Hoppe's effective ones, with their weighted bond lengths. PET-MAD tried each compensating vacancy or guest anion on each site in turn, separately in each stress-free phase. The layered structure is the wurtzite's own cell, relaxed with each column's mean buckling held at zero, so it needn't be a minimum. Rock salt and zinc blende have a quasi-random arrangement of their own. Two cells' levels are lined up by the mean electrostatic potential at their N atoms. There is no vibrational, surface or interface energy.", "known_errors": ["The checks against measurements give mean differences, for r²SCAN+rVV10 unless another method is named. Our marks were set beforehand. A value's is in brackets, and changes between compositions or stresses have to be within 50% of their size, with 80% going the right way.", "The lattice constant a, against AlScN and GaScN films: 0.8% off on 13 values (mark 1%); the changes are 31% off; 9 of 9 go the right way. This met our marks.", "The ratio c/a, against AlScN, AlBN, GaScN and ZnMgO films: 0.9% off on 20 values (mark 1.5%); the changes are 33% off; 12 of 12 go the right way. This met our marks.", "The HSE06 gap, against AlScN, AlBN, AlYN and ZnMgO films: 12% off on 13 values (mark 10%); the changes are 39% off; 7 of 8 go the right way. This missed our marks.", "The dopant's share past which rock salt is lower than wurtzite, against where it first appears in films: 33% off on 4 values (mark 25%). This missed our marks. It's 49% against 35 to 40% in AlScN, 37% against 58% in ZnMgO, and 19% against 30% in AlCrN.", "Other dopants weren't checked, nor the effects of vacancies or strain.", "VASP's r²SCAN+rVV10 differs by 1% on 7 energies (of 339 meV per formula unit on average).", "In undoped crystals, on 33 energies (of 350 meV per formula unit on average), the differences from the RPA are 3% for r²SCAN+rVV10, 5% for r²SCAN, 9% for PBEsol, 6% for LDA and 4% for HSE06.", "A doped cell's stress-free phases are searched twice, the second time harder. So a lower form may remain.", "Another quasi-random arrangement of the dopants changed 36 energies between phases by 5% on average, and 27 meV per formula unit at most."], "energy_over_the_wurtzite_phase_meV_per_formula_unit": {"layered hexagonal (held flat)": {"r²SCAN+rVV10": 152.6, "r²SCAN": 162.5, "PBEsol": 114.2, "LDA": 107.9, "HSE06": 151.4, "methods_agree_on_the_sign": "yes"}, "rock salt": {"r²SCAN+rVV10": 210.9, "r²SCAN": 254.7, "PBEsol": 123.3, "LDA": 104.8, "HSE06": 214.5, "methods_agree_on_the_sign": "yes"}, "zinc blende": {"r²SCAN+rVV10": 99.6, "r²SCAN": 98.6, "PBEsol": 93.8, "LDA": 97.4, "HSE06": 103.1, "methods_agree_on_the_sign": "yes"}}, "lowest_of_these": {"r²SCAN+rVV10": "wurtzite", "r²SCAN": "wurtzite", "PBEsol": "wurtzite", "LDA": "wurtzite", "HSE06": "wurtzite"}, "changes": {"from": "AlN with Sc on 25% of the cation sites, stress-free", "the layered hexagonal (held flat) phase's energy over the wurtzite phase's, in meV per formula unit": {"r²SCAN+rVV10": 41.0, "r²SCAN": 40.2, "PBEsol": 39.4, "LDA": 41.5, "HSE06": 41.7, "methods_agree_on_the_sign": "yes"}, "the rock salt phase's energy over the wurtzite phase's, in meV per formula unit": {"r²SCAN+rVV10": 53.2, "r²SCAN": 52.3, "PBEsol": 48.8, "LDA": 51.4, "HSE06": 54.2, "methods_agree_on_the_sign": "yes"}, "the zinc blende phase's energy over the wurtzite phase's, in meV per formula unit": {"r²SCAN+rVV10": -0.2, "r²SCAN": -0.3, "PBEsol": 0.4, "LDA": 0.9, "HSE06": -0.6, "methods_agree_on_the_sign": "too close to tell"}, "the wurtzite phase's gap, in eV": {"r²SCAN+rVV10": -0.68, "r²SCAN": -0.69, "PBEsol": -0.64, "LDA": -0.67, "HSE06": -0.77, "methods_agree_on_the_sign": "yes"}, "the wurtzite phase's last filled and first empty levels, in eV": {"HSE06": [0.49, -0.28]}}, "phases": {"wurtzite": {"search": "PET-MAD relaxed 91 starts, of which 91 kept this phase, and r²SCAN+rVV10 refined 12.", "r²SCAN+rVV10": {"a_A": 3.24, "c_A": 5.004, "c_over_a": 1.545, "mean_u": 0.3927, "least_and_most_buckling_of_a_column_A": [0.13, 0.63], "volume_per_cation_site_A3": 22.74, "by_element": {"Al": {"coordination": 3.9, "bond_A": 1.904, "bader_charge_e": 2.49}, "Sc": {"coordination": 4.0, "bond_A": 2.082, "bader_charge_e": 1.89}, "N": {"coordination": 3.8, "bond_A": 1.932, "bader_charge_e": -2.34}, "P": {"coordination": 4.1, "bond_A": 2.315, "bader_charge_e": -2.21}}}, "r²SCAN": {"a_A": 3.243, "c_A": 5.017}, "PBEsol": {"a_A": 3.245, "c_A": 4.997}, "LDA": {"a_A": 3.221, "c_A": 4.949}, "gap_eV": {"r²SCAN+rVV10": 3.25, "r²SCAN": 3.28, "PBEsol": 2.79, "LDA": 2.73, "HSE06": 4.04}, "lowest_sites_found": [{"what": "P", "bonded_sites": ["Al", "Al", "Al", "Sc"]}]}, "layered hexagonal (held flat)": {"r²SCAN+rVV10": {"a_A": 3.402, "c_A": 4.303, "c_over_a": 1.265, "mean_u": 0.5, "least_and_most_buckling_of_a_column_A": [0.0, 0.0], "volume_per_cation_site_A3": 21.57, "by_element": {"Al": {"coordination": 4.4, "bond_A": 1.964, "bader_charge_e": 2.51}, "Sc": {"coordination": 4.8, "bond_A": 2.113, "bader_charge_e": 1.87}, "N": {"coordination": 4.4, "bond_A": 1.992, "bader_charge_e": -2.36}, "P": {"coordination": 5.0, "bond_A": 2.268, "bader_charge_e": -2.16}}}, "r²SCAN": {"a_A": 3.406, "c_A": 4.311}, "PBEsol": {"a_A": 3.41, "c_A": 4.292}, "LDA": {"a_A": 3.384, "c_A": 4.25}, "gap_eV": {"r²SCAN+rVV10": 1.84, "r²SCAN": 1.86, "PBEsol": 1.44, "LDA": 1.35, "HSE06": 2.65}, "last_filled_and_first_empty_levels'_shifts_from_the_wurtzite_phase_eV": {"HSE06": [1.15, -0.23]}}, "rock salt": {"search": "PET-MAD relaxed 91 starts, of which 91 kept this phase, and r²SCAN+rVV10 refined 18.", "r²SCAN+rVV10": {"a_A": 4.195, "volume_per_cation_site_A3": 18.45, "by_element": {"Al": {"coordination": 5.8, "bond_A": 2.059, "bader_charge_e": 2.52}, "Sc": {"coordination": 5.9, "bond_A": 2.164, "bader_charge_e": 1.89}, "N": {"coordination": 5.8, "bond_A": 2.079, "bader_charge_e": -2.37}, "P": {"coordination": 5.9, "bond_A": 2.272, "bader_charge_e": -2.34}}}, "r²SCAN": {"a_A": 4.201}, "PBEsol": {"a_A": 4.196}, "LDA": {"a_A": 4.161}, "gap_eV": {"r²SCAN+rVV10": 1.95, "r²SCAN": 1.97, "PBEsol": 1.47, "LDA": 1.4, "HSE06": 2.72}, "last_filled_and_first_empty_levels'_shifts_from_the_wurtzite_phase_eV": {"HSE06": [0.78, -0.53]}, "lowest_sites_found": [{"what": "P", "bonded_sites": ["Al", "Al", "Al", "Al", "Al", "Sc"]}]}, "zinc blende": {"search": "PET-MAD relaxed 91 starts, of which 91 kept this phase, and r²SCAN+rVV10 refined 6.", "r²SCAN+rVV10": {"a_A": 4.511, "volume_per_cation_site_A3": 22.95, "by_element": {"Al": {"coordination": 3.9, "bond_A": 1.909, "bader_charge_e": 2.48}, "Sc": {"coordination": 4.0, "bond_A": 2.073, "bader_charge_e": 1.87}, "N": {"coordination": 3.8, "bond_A": 1.935, "bader_charge_e": -2.33}, "P": {"coordination": 4.0, "bond_A": 2.26, "bader_charge_e": -2.35}}}, "r²SCAN": {"a_A": 4.517}, "PBEsol": {"a_A": 4.515}, "LDA": {"a_A": 4.478}, "gap_eV": {"r²SCAN+rVV10": 2.79, "r²SCAN": 2.82, "PBEsol": 2.31, "LDA": 2.3, "HSE06": 3.41}, "last_filled_and_first_empty_levels'_shifts_from_the_wurtzite_phase_eV": {"HSE06": [-0.03, -0.66]}, "lowest_sites_found": [{"what": "P", "bonded_sites": ["Al", "Al", "Al", "Al"]}]}}, "r²SCAN+rVV10_structure_of_the_wurtzite_phase": {"cell_A": [[9.719, 0.0, 0.0], [0.0, 11.222, 0.0], [0.0, 0.0, 10.009]], "fractional_positions": {"Al": "0.9974 0.0032 0.0010; 0.1605 0.2534 0.0010; 0.9990 0.1630 0.2510; 0.1582 0.4180 0.2491; 0.9917 0.0023 0.5042; 0.1482 0.2571 0.5025; 0.9936 0.1689 0.7540; 0.1558 0.4177 0.7550; 0.9980 0.4998 0.9996; 0.9985 0.6665 0.2559; 0.1367 0.9083 0.2627; 0.9932 0.4989 0.5064; 0.1555 0.7495 0.5065; 0.9903 0.6643 0.7499; 0.1529 0.9171 0.7415; 0.3282 0.1967 0.2708; 0.5063 0.4143 0.2588; 0.5133 0.2518 0.5002; 0.3327 0.4965 0.0088; 0.5066 0.7465 0.9987; 0.5303 0.9090 0.2656; 0.5121 0.7470 0.5074; 0.5102 0.9098 0.7410; 0.8351 0.2472 0.0012; 0.6697 0.1612 0.2587; 0.6773 0.9985 0.5069; 0.8340 0.2490 0.5057; 0.6754 0.1650 0.7494; 0.8378 0.4155 0.7549; 0.6679 0.5002 0.9985; 0.8378 0.7491 0.0008; 0.8383 0.9181 0.2550; 0.6781 0.5015 0.5084; 0.8346 0.7506 0.5050; 0.6783 0.6692 0.7557; 0.8390 0.9154 0.7514", "Sc": "0.1557 0.7507 0.9942; 0.3304 0.0007 0.9541; 0.4988 0.2528 0.0028; 0.3333 0.9944 0.4809; 0.3271 0.1736 0.7216; 0.5053 0.4194 0.7424; 0.3339 0.6745 0.2442; 0.3272 0.4963 0.4867; 0.3326 0.6680 0.7447; 0.6710 0.9949 0.9954; 0.8363 0.4101 0.2453; 0.6758 0.6649 0.2447", "N": "0.9948 0.0018 0.1932; 0.1591 0.2553 0.1953; 0.9954 0.1643 0.4422; 0.1430 0.4135 0.4367; 0.9944 0.0066 0.6922; 0.1403 0.2606 0.6895; 0.9981 0.1680 0.9454; 0.1635 0.4191 0.9477; 0.0085 0.5095 0.1882; 0.1501 0.7537 0.2016; 0.9954 0.6625 0.4478; 0.1429 0.9098 0.4510; 0.9968 0.5012 0.6968; 0.1474 0.7532 0.6977; 0.9839 0.6561 0.9370; 0.1469 0.9227 0.9290; 0.5040 0.2512 0.2160; 0.3286 0.1898 0.4641; 0.5197 0.4157 0.4520; 0.3329 0.9847 0.7015; 0.5195 0.2438 0.6882; 0.3191 0.1824 0.9301; 0.4996 0.4291 0.9488; 0.3338 0.4860 0.2081; 0.5106 0.7608 0.1873; 0.3333 0.6833 0.4597; 0.5243 0.9075 0.4535; 0.3166 0.4916 0.6918; 0.5192 0.7475 0.6940; 0.3416 0.6602 0.9621; 0.5052 0.8998 0.9276; 0.6771 0.9991 0.2057; 0.8327 0.2333 0.1907; 0.6727 0.1623 0.4488; 0.8337 0.4134 0.4542; 0.6745 0.9991 0.6986; 0.8338 0.2512 0.6960; 0.6768 0.1710 0.9374; 0.8343 0.4132 0.9502; 0.6581 0.4912 0.1865; 0.8493 0.7586 0.1913; 0.6733 0.6636 0.4526; 0.8357 0.9145 0.4466; 0.6864 0.5088 0.6982; 0.8352 0.7535 0.6943; 0.6732 0.6658 0.9500; 0.8478 0.9087 0.9399", "P": "0.3342 0.0038 0.2067"}}, "run_times": ["one phase's search with PET-MAD, and its r²SCAN+rVV10 relaxations in our DFT code, 6 runs (96 atoms): 332 to 1,451 s each on 8 vCPUs (AMD EPYC 9755, Intel Xeon).", "one route's r²SCAN+rVV10 relaxations and elastic bands in our DFT code, with starts and steps from PET-MAD (96 atoms): 758 s on 8 vCPUs (AMD EPYC 9755).", "r²SCAN+rVV10 single points in our DFT code, with a search for lower electronic states and Bader charges (96 atoms): 870 s on 8 vCPUs (AMD EPYC 9755).", "the phases, bands and saddle relaxed again in r²SCAN, in our DFT code, with steps from PET-MAD (96 atoms): 622 s on 8 vCPUs (AMD EPYC 9755).", "r²SCAN single points in our DFT code, with a search for lower electronic states (96 atoms): 326 s on 8 vCPUs (AMD EPYC 9755).", "the phases, bands and saddle relaxed again in PBEsol, in our DFT code, with steps from PET-MAD (96 atoms): 394 s on 8 vCPUs (AMD EPYC 9755).", "PBEsol single points in our DFT code, with a search for lower electronic states (96 atoms): 76 s on 8 vCPUs (AMD EPYC 9755).", "the phases, bands and saddle relaxed again in LDA, in our DFT code, with steps from PET-MAD (96 atoms): 333 s on 8 vCPUs (AMD EPYC 9755).", "LDA single points in our DFT code, with a search for lower electronic states (96 atoms): 60 s on 8 vCPUs (AMD EPYC 9755).", "HSE06 single points in our DFT code, with a search for lower electronic states (96 atoms): 34 s on one H100."]}